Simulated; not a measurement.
{"formula": "TlBa2CuHgO5", "space_group": "I4mm", "property": "phonon spectrum", "method": {"name": "harmonic phonons by finite displacements in r²SCAN", "program": "Our DFT code for the forces and phonopy 4.13 for the interpolation, with our own scripts for the force constants and sums", "known_error": "In our tests of r²SCAN, 11 of 136 crystals with a measured structure had an imaginary mode, and in 7 crystals whose lowest mode was at 20i to 73i cm⁻¹, VASP's lay within 9 cm⁻¹ of it."}, "notes": ["The force constants are from frozen waves at 5 distinct wavevectors, on a superlattice that is at least 7 Å across.", "Its magnetic state has less symmetry than its space group, as has any distortion that comes with it, which can split modes, and where it makes two kinds of one named point, the softer is listed.", "The electrons are smeared by 0.15 eV, which weakens any anomaly that comes from the Fermi surface.", "The zone's boundary is listed only where a wave doubles the cell.", "The k-points can move a metal's low modes far: in our tests a denser mesh raised one by half in one metal, and made a large imaginary one real in another.", "The spectrum is that of this magnetic state, and weak moments that the real metal lacks could hide an instability.", "A negative frequency is an imaginary one.", "Wavevectors q are in the reciprocal axes of the conventional cell.", "The vibrations are calculated without spin–orbit coupling, which can shift them with such heavy atoms.", "The remaining notes are on the crystal's structure and ground state.", "r²SCAN binds monovalent Cu in oxides too weakly against divalent Cu and the metal, by about 0.1 eV for each Cu atom in our test against measurement. So it makes Cu₂O unstable against CuO and Cu, though the real one is stable.", "Without a U, r²SCAN can turn an insulating oxide or halide with moments into a metal.", "r²SCAN can give a metal moments that are too large, or that the real one lacks, and can choose the wrong order."], "caution": "Some of these results are doubtful; see the notes after them.", "structure": {"cell": {"a": 3.933, "c": 22.804}, "sites": [["Tl", "2a", 0, 0, 0], ["Ba", "2a", 0, 0, 0.2192], ["Ba", "2a", 0, 0, 0.3855], ["Cu", "2a", 0, 0, 0.8101], ["Hg", "2a", 0, 0, 0.5937], ["O", "2a", 0, 0, 0.506], ["O", "2a", 0, 0, 0.6801], ["O", "2a", 0, 0, 0.9012], ["O", "4b", 0, 0.5, 0.3004]], "relaxed_in": "r²SCAN", "starting_structure": "a calculated one from the Materials Project"}, "values": {"has_imaginary_modes": true, "most_imaginary_frequency_cm-1": -83, "most_imaginary_at": "q = (1/2, 1/2, 0)", "highest_frequency_cm-1": 614, "optical_frequencies_at_gamma_cm-1": [-49, -49, 48, 48, 65, 65, 81, 92, 92, 99, 145, 158, 158, 167, 199, 199, 241, 241, 268, 296, 321, 321, 388, 456, 456, 560, 614], "frequencies_at_zone_boundary_cm-1": {"q = (1/2, 1/2, 0)": [-83, -83, 48, 48, 64, 74, 79, 80, 101, 115, 115, 116, 123, 127, 127, 199, 220, 222, 231, 232, 265, 271, 271, 284, 284, 332, 415, 444, 562, 599], "q = (0, 0, 1)": [-49, -49, 21, 21, 34, 34, 41, 59, 75, 75, 88, 88, 106, 144, 158, 158, 164, 199, 199, 241, 241, 268, 302, 321, 321, 389, 456, 456, 561, 614], "q = (1/2, 0, 1/2)": [37, 44, 54, 62, 67, 71, 76, 87, 97, 99, 122, 131, 150, 166, 179, 187, 219, 222, 246, 256, 266, 272, 312, 313, 350, 361, 373, 427, 564, 596]}, "dispersion_cm-1": {"(ζ, 0, 0)": {"ζ = 0": [-49, -49, 0, 0, 0, 48, 48, 65, 65, 81, 91, 91, 99, 145, 158, 158, 167, 199, 199, 241, 241, 268, 296, 321, 321, 388, 456, 456, 560, 614], "ζ = 1/2*": [37, 44, 54, 62, 67, 70, 76, 87, 97, 99, 122, 131, 150, 166, 179, 187, 219, 222, 246, 256, 266, 272, 312, 313, 350, 361, 373, 427, 563, 596], "ζ = 1": [-49, -49, 21, 21, 34, 34, 41, 59, 75, 75, 88, 88, 106, 144, 158, 158, 164, 199, 199, 241, 241, 268, 302, 321, 321, 389, 456, 456, 561, 614]}, "(ζ, ζ, 0)": {"ζ = 0": [-49, -49, 0, 0, 0, 48, 48, 65, 65, 81, 91, 91, 99, 145, 158, 158, 167, 199, 199, 241, 241, 268, 296, 321, 321, 388, 456, 456, 560, 614], "ζ = 1/4*": [-75, -66, 40, 42, 53, 66, 74, 74, 79, 87, 104, 108, 115, 124, 164, 198, 210, 211, 214, 241, 246, 268, 270, 283, 344, 371, 401, 450, 561, 607], "ζ = 5/12*": [-83, -80, 47, 47, 65, 74, 76, 79, 97, 112, 112, 115, 123, 124, 137, 208, 219, 221, 230, 232, 258, 268, 270, 281, 296, 344, 410, 445, 562, 600], "ζ = 1/2": [-83, -83, 48, 48, 64, 74, 79, 80, 101, 115, 115, 116, 123, 127, 127, 199, 220, 222, 231, 232, 265, 271, 271, 284, 284, 332, 415, 444, 562, 599]}, "(0, 0, ζ)": {"ζ = 0": [-49, -49, 0, 0, 0, 48, 48, 65, 65, 81, 91, 91, 99, 145, 158, 158, 167, 199, 199, 241, 241, 268, 296, 321, 321, 388, 456, 456, 560, 614], "ζ = 1/2*": [-49, -49, 13, 13, 25, 41, 41, 70, 70, 71, 90, 90, 103, 145, 158, 158, 165, 199, 199, 241, 241, 268, 299, 321, 321, 388, 456, 456, 560, 614], "ζ = 11/12*": [-49, -49, 20, 20, 34, 34, 40, 60, 74, 74, 88, 88, 106, 144, 158, 158, 164, 199, 199, 241, 241, 268, 302, 321, 321, 389, 456, 456, 561, 614], "ζ = 1": [-49, -49, 21, 21, 34, 34, 41, 59, 75, 75, 88, 88, 106, 144, 158, 158, 164, 199, 199, 241, 241, 268, 302, 321, 321, 389, 456, 456, 561, 614]}}, "density_of_states": {"bin_width_cm-1": 40, "percent_of_modes": [4, 18, 15, 9, 6, 10, 9, 7, 4, 4, 3, 2, 0, 0, 5, 2], "percent_imaginary": 2.3}, "mean_frequency_cm-1": null, "zero_point_energy_meV_per_atom": null, "vibrational_entropy_J_per_K_mol_atoms": null, "isochoric_heat_capacity_J_per_K_mol_atoms": null}, "ground_state": {"method": "r²SCAN", "program": "our DFT code", "energy_above_hull_meV_per_atom": 62, "magnetic_order": "antiferromagnetic"}, "notes_on_the_results": {"notes": ["The imaginary modes weren't calculated again with more k-points, although too few can make one where the bands are steep.", "There are imaginary modes at 4 of the 5 wavevectors that were calculated. The lowest calculated mode is 83i cm⁻¹ at q = (1/2, 1/2, 0). It has 83% of its kinetic energy on O and 11% on Hg, and moves the atoms mostly perpendicular to c. O moves furthest. So in r²SCAN the crystal would distort at 0 K, but that functional can invent such a mode in a magnetic metal. In our test it gave a stable ferromagnet (hcp Co) a mode of about 250i cm⁻¹ in two codes, where PBEsol has a real one at 266 cm⁻¹.", "The sums over the modes don't count as values, since they need every mode to be real. With every imaginary mode, which is 2.3% of all, taken as a real one of the same size, the sums over the zone give a mean frequency of 208 cm⁻¹, a zero-point energy of 38.6 meV per atom, and at 298 K an entropy of 33.6 and a heat capacity of 22.3 J/(K·mol of atoms). The lowest gap in the spectrum runs from 456 to 560 cm⁻¹.", "It's calculated as a metal, without LO–TO splitting, so if the real crystal has a gap, the top of each band of modes may be too low.", "The forces are those of its calculated antiferromagnetic order at 0 K.", "The dispersion's lines are in the reciprocal axes of the conventional cell, and run from Γ up to the wave that doubles the primitive cell. A point with * is interpolated, which is least sure for the lowest branches, and can make a real mode imaginary. On a superlattice under 10 Å across, a low mode with * can be off by half or more, as one was in our test of HfVGe. A mode with * that lies below the lowest calculated one may be the interpolation's own error. The moments make some equivalent directions unlike. Each line is only one of those, and its indices don't say which.", "The remaining notes are on the crystal's structure and ground state.", "Against the structure on which the magnetic orders were first compared, the lowest one's relaxation strains the crystal by up to 2.3% and shifts atoms by up to 0.12 Å."]}, "run_times": {"this_property": ["Our DFT code, r²SCAN single point, 82 runs (spin-polarised): from 25 s (20 atoms, 160 k-points) to 2.5 min (40 atoms, 80 k-points) on 16 vCPUs, summing to 1.9 h.", "phonopy, phonon spectrum and thermal properties from given force constants (10 atoms): 1 s on 4 vCPUs (AMD EPYC).", "phonopy, phonon density of states from given force constants (10 atoms): 1 s on 4 vCPUs (AMD EPYC).", "phonopy, phonon dispersion from given force constants (10 atoms): 1 s on 4 vCPUs (AMD EPYC).", "Together these used 30 vCPU-hours."]}}